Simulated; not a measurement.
{"formula": "Cs3Nb2AsSe11", "space_group": "Cc", "property": "the gap in a hybrid made for molecules, with unscreened exchange at long range", "method": {"name": "a long-range corrected hybrid, starting from the crystal as relaxed in r²SCAN+rVV10", "program": "dft", "settings": {"hybrid": "CAM-B3LYP"}, "run_in": "CAM-B3LYP", "as_run": ["The DFT code calculated the crystal as relaxed in r²SCAN+rVV10, with no atom moved, in CAM-B3LYP, which has 19% exact exchange at short range and 65% at long range, with parameters fitted to molecules."], "in_general": "CAM-B3LYP (Yanai et al., 2004) and LC-ωPBE (Vydrov and Scuseria, 2006) lack a crystal's screening. Spin–orbit coupling and zero-point motion are left out. Allowing for those, in our tests CAM-B3LYP's gaps were 1 to 3 eV too wide in semiconductors and main-group oxides, and LC-ωPBE's 4 to 5, reaching 5 and 7 with partly filled d shells. CAM-B3LYP was within about 1 eV in alkali halides and alkaline-earth fluorides. The DFT code gives the levels and the moments. Our own scripts find the band edges, taking levels between the k-mesh's points from a like hybrid of shorter range."}, "notes": ["The DFT code calculated the crystal as relaxed in r²SCAN+rVV10, with no atom moved, in CAM-B3LYP, which has 19% exact exchange at short range and 65% at long range, with parameters fitted to molecules."], "values": {"band_gap_by_CAM-B3LYP_in_eV": 4.59}, "structure": {"cell": {"a": 15.275, "b": 13.748, "c": 10.223, "beta": 98.51}, "sites": [["Cs", "4a", 0, 0.0682, 0], ["Cs", "4a", 0.1064, 0.4217, 0.7595], ["Cs", "4a", 0.2501, 0.0761, 0.6695], ["Nb", "4a", 0.1967, 0.2325, 0.2742], ["Nb", "4a", 0.3784, 0.2998, 0.0877], ["As", "4a", 0.4628, 0.1658, 0.8279], ["Se", "4a", 0.0268, 0.1659, 0.6712], ["Se", "4a", 0.0874, 0.31, 0.0856], ["Se", "4a", 0.1132, 0.3379, 0.4324], ["Se", "4a", 0.1305, 0.0868, 0.3299], ["Se", "4a", 0.2024, 0.2122, 0.0195], ["Se", "4a", 0.2929, 0.4608, 0.029], ["Se", "4a", 0.3005, 0.4055, 0.2478], ["Se", "4a", 0.3229, 0.2586, 0.4736], ["Se", "4a", 0.3638, 0.1716, 0.2918], ["Se", "4a", 0.3907, 0.1115, 0.013], ["Se", "4a", 0.3954, 0.3221, 0.8352]], "relaxed_in": "r²SCAN+rVV10", "starting_structure": "a measured one from the Crystallography Open Database"}, "notes_on_the_results": {"notes": ["Band gap (CAM-B3LYP): 4.59 eV, indirect, from Γ to a point near k = (0.89, 0, −0.56). The least direct gap is 4.71 eV, at a point near k = (0.74, 0.11, −0.54). r²SCAN+rVV10's own gap is 1.41 eV, and its least direct gap is 1.52 eV. Here k is in the reciprocal axes of the conventional cell."]}, "run_times": {"this_calculation": ["CAM-B3LYP single point (34 atoms, 9 k-points): 7.4 min on 32 vCPUs (AMD EPYC).", "The DFT code, double-range-separated hybrid single point with band energies (34 atoms, 9 k-points, bands at 7 k-points): 18 min on 32 vCPUs (AMD EPYC).", "Together these used 14 vCPU-hours."]}}